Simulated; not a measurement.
{"material": "amorphous SiO₂/largely crystalline HfO₂ with an oxide layer of 50% Ga and 50% Sc", "family": "dipole layers between amorphous silica and largely crystalline hafnia", "design": {"dopant": "Ga", "codopant": "Sc", "share": 50}, "added_cations_1e14_per_cm2": {"Ga": 3.63, "Sc": 3.63}, "method": "Learned potentials made this structure. NEP89 quenched the two films, and PET-MAD relaxed them, and then, with every mass set to 25 u, melted the middle of the stack at 5000 K, held it at 3200 K for 4.5 ps, cooled it to 1400 K in 9 ps and then to 100 K, and relaxed it. r²SCAN at 500 eV (PAW, Γ point, dipole correction) then relaxed it for up to 12 steps, towards 0.12 eV/Å. Atoms tagged 0 stayed where the potentials put them, and those tagged 2 moved as one body. The undoped stacks' and crystalline oxides' values were calculated beforehand in the DFT code, with the same PAW files. A threshold shift is the vacuum step of a blank, which is the same stack with a layer of HfO₂, less this stack's.", "check_against_measurements": "This method missed its check: for six elements, differences between mean shifts were 0.32 V off, where 0.25 was allowed and predicting no change gives 0.44. That supports a large change's direction, and not its size. The other quantities are unchecked. No measured shift was compared for Ga. Measured with Sc alone, in other stacks: −0.05 V for a whole film of its oxide, with fixed charge taken out (Adachi et al., ECS Transactions 11(4), 157, 2007).", "limits": "There is no silicon channel, gate metal or fixed charge, and the layer was put at the interface by hand. The potentials have no explicit long-range electrostatics. PET-MAD's energies favour large dipoles more than r²SCAN's do, so it probably exaggerates differences between layers. The slab's free faces can set its gap. The melt's height is fixed by an assumed volume for each oxide, which the added thickness mostly repeats.", "note": "This is one small glass. Its step scatters from glass to glass by 0.6 to 1.2 V, depending on the layer, so only the mean of many is a prediction. A state's shares are as the DFT code divides it among the atoms, and another division would give other shares.", "zero_of_the_shifts": "The blank only adds HfO₂ to HfO₂, which should shift nothing, yet its vacuum step lies 0.26 ± 0.05 V from that of the stack with no layer, for an unknown cause. So the zero of these shifts is unsure by about that much, and those from the blank were mostly more negative than the measured ones. This layer's mean shift is negative from the blank and positive from the stack with no layer, so the calculation doesn't show which way it moves a threshold.", "threshold_shift_of_all_cells_V": {"mean": -0.052, "standard_error": 0.061, "cells": 126, "mean_from_the_stack_with_no_layer": 0.207}, "r2SCAN": {"vacuum_step_hafnia_less_silica_eV": -1.505, "slab_gap_eV": 4.226, "highest_filled_state_shares": {"O": 0.96, "Si": 0.0, "Hf": 0.04, "Ga": 0.0, "Sc": 0.0}, "lowest_empty_state_shares": {"O": 0.47, "Si": 0.01, "Hf": 0.33, "Ga": 0.11, "Sc": 0.08}, "threshold_shift_V": 0.136, "largest_force_left_eV_per_angstrom": 0.095, "dopants": {"Ga": {"effective_coordination_number": 4.12, "oxygen_bond_angstrom": 1.862, "share_of_its_oxygens_on_Si": 0.19, "share_of_its_oxygens_on_Hf": 0.75}, "Sc": {"effective_coordination_number": 4.47, "oxygen_bond_angstrom": 2.065, "share_of_its_oxygens_on_Si": 0.5, "share_of_its_oxygens_on_Hf": 0.56}}, "Si_O_Si_bridges": 42, "oxygens_on_one_Si": 12, "O_O_bonds": 0}, "structure_from_the_learned_potentials": {"cell_angstrom": [10.5, 10.5, 29.0], "elements": "O O Si O O O O Si Si O O Si O O O Si O O Si Si Si O O Si O O O Si O O Si Si O O O O O Si Si O O O Si Si O O Si O O Si O O O O O O O O O Si O Si Si O O O O Si Si O O Si Hf O O O Hf Hf O O O Hf O Hf O Hf Hf O O Hf Hf O O O O Hf O O O O Hf Hf O Hf Hf O O O O O O O O O Hf Hf Hf Hf O O O O O Hf O O Hf O O O O Hf O O O Hf Hf O O O Hf O O O O Ga Sc O Ga O Sc O O Sc Ga O O Ga O O Sc O O O", "tags": "10001011101011000110110111110011001110110101000100010101111001010000100011221212111121222222212221121212211211221112122212211111111212221122122111111111111111111111", "positions_angstrom": [[5.943, 3.596, 11.924], [0.514, 7.755, 8.173], [7.578, 5.099, 6.211], [5.448, 2.96, 7.566], [3.624, 9.113, 13.471], [6.96, 9.418, 5.994], [9.048, 9.216, 15.844], [7.537, 3.191, 11.483], [2.983, 0.305, 9.754], [1.35, 4.02, 5.627], [5.86, 10.117, 12.353], [0.034, 3.964, 6.611], [1.911, 0.898, 10.814], [8.122, 9.888, 13.369], [3.249, 5.728, 5.857], [6.077, 6.374, 8.465], [7.47, 6.648, 5.638], [9.658, 6.713, 12.436], [2.057, 1.747, 12.215], [3.808, 7.034, 6.621], [4.387, 3.785, 11.408], [3.421, 2.637, 11.951], [5.039, 7.69, 5.793], [10.337, 9.876, 15.052], [2.115, 7.288, 11.732], [4.289, 6.113, 14.857], [7.523, 2.361, 10.059], [6.26, 6.93, 11.566], [6.71, 7.757, 7.898], [0.316, 5.029, 7.803], [7.884, 0.876, 9.424], [4.5, 9.31, 12.078], [4.504, 6.445, 7.995], [2.979, 3.756, 7.698], [2.417, 0.998, 13.615], [3.954, 9.947, 10.725], [9.819, 6.24, 9.858], [4.164, 3.02, 8.522], [9.784, 5.544, 11.315], [1.247, 9.831, 15.89], [4.05, 3.232, 5.374], [2.015, 5.951, 9.49], [5.555, 2.891, 5.959], [10.481, 7.28, 13.7], [9.461, 0.794, 8.805], [3.743, 1.508, 8.931], [9.966, 0.881, 7.276], [7.948, 10.397, 10.688], [0.534, 10.145, 6.963], [2.902, 4.169, 6.107], [2.411, 9.718, 8.703], [6.183, 6.241, 10.088], [6.595, 4.036, 5.447], [6.425, 6.011, 12.866], [0.008, 2.388, 6.999], [0.635, 2.438, 12.371], [7.368, 8.092, 11.519], [3.537, 5.187, 11.781], [4.817, 7.714, 11.827], [0.559, 6.25, 8.814], [9.084, 4.483, 6.046], [7.386, 9.643, 11.983], [1.488, 8.949, 7.617], [4.499, 3.877, 9.818], [8.576, 0.774, 6.466], [6.12, 1.372, 5.784], [6.996, 5.216, 7.747], [7.029, 0.372, 6.72], [2.116, 5.83, 11.1], [2.605, 8.134, 6.731], [6.599, 0.377, 8.345], [6.583, 7.89, 6.274], [1.687, 1.765, 18.3], [0.975, 10.429, 18.664], [6.567, 5.533, 23.617], [1.648, 0.285, 21.811], [4.161, 3.985, 19.382], [2.759, 9.032, 22.093], [5.211, 0.421, 15.139], [9.425, 3.784, 21.613], [3.026, 2.322, 19.678], [9.336, 2.494, 16.451], [1.87, 6.763, 16.735], [7.013, 5.047, 18.113], [4.125, 2.035, 23.582], [3.26, 10.486, 15.08], [0.173, 0.282, 23.199], [4.178, 0.286, 21.617], [9.374, 2.035, 23.573], [2.762, 2.035, 22.102], [8.009, 5.533, 22.09], [9.372, 5.538, 23.569], [6.569, 9.028, 23.618], [5.79, 3.377, 18.071], [1.316, 2.033, 23.626], [5.424, 0.28, 23.202], [4.176, 3.782, 21.618], [7.85, 7.038, 17.921], [0.104, 8.897, 13.758], [6.895, 3.781, 21.811], [4.448, 7.168, 19.59], [5.422, 7.28, 23.196], [3.249, 1.586, 16.627], [5.423, 3.781, 23.203], [8.011, 2.032, 22.095], [8.417, 5.362, 19.871], [4.802, 6.918, 17.555], [1.646, 3.783, 21.812], [3.374, 4.362, 17.429], [0.18, 2.307, 19.532], [9.423, 7.282, 21.606], [6.895, 0.282, 21.808], [8.179, 2.005, 20.006], [0.101, 7.672, 18.459], [5.673, 1.93, 16.58], [0.17, 3.783, 23.201], [5.432, 9.04, 17.394], [2.759, 5.535, 22.096], [1.315, 5.536, 23.62], [9.427, 0.287, 21.611], [7.022, 5.51, 16.042], [4.173, 7.28, 21.612], [6.568, 2.029, 23.622], [1.736, 8.604, 17.763], [8.679, 3.858, 17.855], [0.785, 2.945, 16.949], [9.462, 0.496, 19.431], [5.686, 5.43, 19.606], [4.934, 3.336, 15.204], [9.157, 0.878, 17.561], [9.752, 3.719, 14.826], [0.17, 7.282, 23.193], [5.724, 8.605, 19.28], [1.642, 7.283, 21.801], [4.125, 9.031, 23.568], [8.009, 9.032, 22.088], [8.047, 7.346, 15.986], [2.845, 8.391, 19.389], [6.893, 7.282, 21.8], [1.317, 9.03, 23.618], [9.091, 7.355, 19.505], [9.374, 9.034, 23.563], [4.124, 5.536, 23.573], [3.058, 5.523, 19.963], [0.799, 4.941, 11.526], [9.767, 2.413, 13.491], [5.863, 4.963, 14.458], [8.54, 4.498, 11.357], [3.538, 6.06, 16.563], [1.381, 6.553, 14.058], [3.238, 7.023, 13.332], [9.637, 6.665, 14.999], [3.542, 9.266, 16.774], [0.718, 5.114, 15.495], [9.247, 3.526, 19.691], [2.152, 4.178, 14.748], [6.201, 0.323, 17.596], [3.176, 3.291, 15.857], [6.536, 8.577, 15.717], [7.437, 1.98, 15.696], [7.363, 10.448, 15.057], [9.871, 0.947, 14.791], [8.505, 9.186, 19.906], [8.117, 2.332, 12.711]]}, "structure_after_r2SCAN": {"cell_angstrom": [10.5, 10.5, 29.0], "elements": "O O Si O O O O Si Si O O Si O O O Si O O Si Si Si O O Si O O O Si O O Si Si O O O O O Si Si O O O Si Si O O Si O O Si O O O O O O O O O Si O Si Si O O O O Si Si O O Si Hf O O O Hf Hf O O O Hf O Hf O Hf Hf O O Hf Hf O O O O Hf O O O O Hf Hf O Hf Hf O O O O O O O O O Hf Hf Hf Hf O O O O O Hf O O Hf O O O O Hf O O O Hf Hf O O O Hf O O O O Ga Sc O Ga O Sc O O Sc Ga O O Ga O O Sc O O O", "tags": "10001011101011000110110111110011001110110101000100010101111001010000100011221212111121222222212221121212211211221112122212211111111212221122122111111111111111111111", "positions_angstrom": [[5.986, 3.585, 11.903], [0.514, 7.755, 8.173], [7.578, 5.099, 6.211], [5.448, 2.96, 7.566], [3.699, 9.079, 13.422], [6.96, 9.418, 5.994], [9.169, 9.164, 15.781], [7.574, 3.166, 11.468], [3.028, 0.28, 9.75], [1.35, 4.02, 5.627], [5.946, 10.038, 12.346], [0.034, 3.964, 6.611], [1.978, 0.834, 10.842], [8.258, 9.82, 13.291], [3.249, 5.728, 5.857], [6.077, 6.374, 8.465], [7.47, 6.648, 5.638], [9.717, 6.642, 12.473], [2.12, 1.725, 12.211], [3.808, 7.034, 6.621], [4.427, 3.776, 11.394], [3.475, 2.617, 11.926], [5.039, 7.69, 5.793], [10.468, 9.818, 15.007], [2.179, 7.274, 11.712], [4.413, 6.061, 14.797], [7.536, 2.35, 10.041], [6.329, 6.898, 11.532], [6.71, 7.757, 7.898], [0.316, 5.029, 7.803], [7.889, 0.87, 9.407], [4.575, 9.269, 12.033], [4.504, 6.445, 7.995], [2.979, 3.756, 7.698], [2.498, 0.986, 13.607], [4.055, 9.92, 10.674], [9.842, 6.234, 9.879], [4.164, 3.02, 8.522], [9.834, 5.506, 11.321], [1.374, 9.791, 15.85], [4.05, 3.232, 5.374], [2.027, 5.956, 9.466], [5.555, 2.891, 5.959], [10.605, 7.205, 13.697], [9.461, 0.794, 8.805], [3.743, 1.508, 8.931], [9.966, 0.881, 7.276], [7.972, 10.382, 10.651], [0.534, 10.145, 6.963], [2.902, 4.169, 6.107], [2.411, 9.718, 8.703], [6.21, 6.195, 10.071], [6.595, 4.036, 5.447], [6.524, 5.985, 12.824], [0.008, 2.388, 6.999], [0.694, 2.415, 12.328], [7.448, 8.043, 11.454], [3.578, 5.175, 11.757], [4.887, 7.674, 11.788], [0.559, 6.25, 8.814], [9.084, 4.483, 6.046], [7.468, 9.587, 11.935], [1.488, 8.949, 7.617], [4.527, 3.878, 9.806], [8.576, 0.774, 6.466], [6.12, 1.372, 5.784], [6.996, 5.216, 7.747], [7.029, 0.372, 6.72], [2.156, 5.823, 11.072], [2.605, 8.134, 6.731], [6.599, 0.377, 8.345], [6.583, 7.89, 6.274], [1.899, 1.739, 18.22], [1.21, 10.398, 18.611], [6.833, 5.467, 23.535], [1.914, 0.219, 21.729], [4.393, 3.918, 19.31], [3.025, 8.966, 22.011], [5.353, 0.367, 15.07], [9.691, 3.717, 21.53], [3.262, 2.256, 19.586], [9.513, 2.407, 16.388], [2.038, 6.713, 16.687], [7.225, 4.98, 18.033], [4.391, 1.969, 23.499], [3.394, 10.449, 15.03], [0.439, 0.216, 23.116], [4.444, 0.22, 21.535], [9.64, 1.968, 23.49], [3.028, 1.969, 22.02], [8.275, 5.466, 22.007], [9.638, 5.472, 23.486], [6.834, 8.962, 23.535], [5.999, 3.322, 17.995], [1.582, 1.967, 23.543], [5.69, 0.213, 23.12], [4.442, 3.716, 21.536], [8.031, 6.983, 17.863], [0.242, 8.818, 13.734], [7.16, 3.714, 21.728], [4.662, 7.105, 19.508], [5.688, 7.214, 23.113], [3.418, 1.549, 16.551], [5.689, 3.715, 23.121], [8.277, 1.966, 22.013], [8.65, 5.292, 19.791], [4.975, 6.879, 17.472], [1.911, 3.717, 21.73], [3.57, 4.298, 17.357], [0.419, 2.279, 19.447], [9.689, 7.216, 21.524], [7.161, 0.215, 21.726], [8.436, 1.941, 19.924], [0.276, 7.648, 18.388], [5.832, 1.886, 16.509], [0.436, 3.717, 23.118], [5.584, 9.011, 17.334], [3.025, 5.468, 22.013], [1.581, 5.469, 23.537], [9.693, 0.22, 21.528], [7.17, 5.462, 15.977], [4.439, 7.214, 21.529], [6.834, 1.963, 23.539], [1.928, 8.555, 17.705], [8.882, 3.791, 17.775], [0.964, 2.916, 16.857], [9.717, 0.424, 19.353], [5.911, 5.386, 19.517], [5.092, 3.279, 15.123], [9.383, 0.787, 17.488], [9.871, 3.647, 14.763], [0.436, 7.216, 23.11], [5.907, 8.567, 19.212], [1.908, 7.217, 21.718], [4.391, 8.964, 23.486], [8.275, 8.965, 22.005], [8.184, 7.3, 15.94], [3.043, 8.326, 19.32], [7.159, 7.216, 21.718], [1.583, 8.963, 23.535], [9.284, 7.304, 19.431], [9.64, 8.967, 23.481], [4.389, 5.469, 23.491], [3.288, 5.452, 19.883], [0.854, 4.915, 11.499], [9.818, 2.344, 13.429], [5.995, 4.922, 14.406], [8.595, 4.456, 11.35], [3.698, 6.009, 16.513], [1.504, 6.466, 14.021], [3.335, 6.974, 13.294], [9.802, 6.598, 15.023], [3.695, 9.231, 16.707], [0.87, 5.0, 15.444], [9.48, 3.473, 19.609], [2.309, 4.112, 14.644], [6.328, 0.298, 17.541], [3.335, 3.25, 15.766], [6.677, 8.533, 15.668], [7.601, 1.902, 15.646], [7.477, 10.386, 14.968], [10.006, 0.882, 14.717], [8.73, 9.135, 19.834], [8.149, 2.292, 12.687]]}, "run_times": ["melt and quench of 2 cells with the learned potential PET-MAD, 64 runs (164 atoms): 2,582 to 6,351 s each on 4 vCPUs (AMD EPYC, Intel Xeon).", "r²SCAN relaxation, 127 runs (164 atoms): 113 to 1,102 s each on 16 vCPUs (AMD EPYC, Intel Xeon).", "HSE06 single point, 4 runs (164 atoms): 692 to 893 s each on 16 vCPUs (AMD EPYC, Intel Xeon)."]}